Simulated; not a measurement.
{"series": "Scattering at NiSi(010), with roughness on the atoms' scale", "what_changes": "the roughness", "about": "These values are gathered from the members' own records, and the series may have further members that aren't given here. A pair of members is compared in the methods that have both. The methods disagree on it if two put it in opposite orders, each by more than any stated margin, and it's otherwise too close to tell if one is within that margin. Signs are counted likewise. A percentage is null where the mean size is within the margin. Agreement between methods doesn't show that they're right.", "quantities": [{"quantity": "drift_lost", "methods_and_checks": ["Plane-wave PAW DFT in the DFT code gave the probabilities with which the face reflects each Bloch state at the Fermi level of a half-infinite crystal into each other one. Boltzmann's equation then gave what that costs a current along the face, with the crystal's own band velocities and one mean free path for all states. Nothing is fitted. Structures were relaxed in r²SCAN (with rVV10 under a sheet), in cells about 1 nm wide, but for steps and ordered layers. A learned potential first relaxed any defects and roughness, and annealed or melted any cover that was laid at random, which may have ordered. All methods share those structures. Faces and their endings were chosen by their geometry, and not by their energies. drift_lost is 0 for a face that keeps every electron's velocity along it, and 1 for a diffuse one, and it passes 1 where electrons are turned back. One minus it is the specularity that gives a thick film the same resistivity under Fuchs' boundary condition on this crystal's own Fermi surface. That isn't the one that the free-electron formula would fit, nor the share that keeps its wavevector. The added resistivity times the thickness is for one such face on a film that is much thicker than the mean free path, and doesn't depend on that path. Both are means over the current's directions in the face, unless one is named. A point defect's cross-section is the rise in drift_lost over the flat bare face's, times the area for each defect. The atoms are frozen. Left out are roughness on scales beyond the cell, any conduction by surface states or by a covering layer itself, collisions while an electron lingers at the face, and a thin film's own quantised bands. This method missed its lab check. The main method differed from 14 measured rises in resistivity of thin single-crystal films, of 6 elemental metals, by a factor of 1.8 on average (all too low), with a guessed roughness or cover and the other face diffuse. In the one magnet it was over fourfold too low. It differed from 12 measured effects of covering or roughening a face by a factor of 2.0 on average, and on differences between one metal's covers did hardly better than predicting none. Nearly all of those measurements are from one laboratory. No compound has a firm check. Earlier calculations of scattering at faces missed too. For adsorbates in eight small cells, a cutoff of 570 eV, a thicker slab and a denser self-consistent mesh each moved drift_lost by at most 1.5%, four times the summed k-points by at most 3% (but one bare face's by 7%), and a deeper and finer relaxation by at most 6%. Cells 1.5 times as wide moved it by at most 3% for four rough faces and by +13% for an oxidised one, and raised four lone adsorbates' cross-sections by 0 to 23%. A smearing of 0.2 eV can itself change a face's reflections. Quantum wave packets, in tight-binding models fitted to DFT, were run on wide unrelaxed films 4 to 10 nm thick, with a lifetime of 15 fs. Their rise over the bulk's resistivity was the following multiple of this model's for the same finite film: 1.07 to 1.4 for rough Cu(111) and Cu(100), 1.4 to 1.6 for rough Rh(111), 1.6 to 2.4 for rough Mo(100), 0.8 to 0.9 for flat Cu(111), 1.2 to 1.3 for flat Rh(111), and 1.6 to 1.9 for flat Mo(100). On flat Cu(100) they gave a rise of 2 to 4%, where this model gives under 0.5%."], "members": [{"member": "flat and bare", "note": "Its own record has a doubt.", "r²SCAN": 0.393, "PBEsol": 0.394, "LAK": 0.4}, {"member": "a quarter of a further layer, on random sites", "note": "A whole layer of the conductor is 1.67 Å thick. Its two samples' drift_lost differs by 0.05.", "r²SCAN": 0.889, "PBEsol": 0.889, "LAK": 0.882}, {"member": "half of a further layer, on random sites", "note": "A whole layer of the conductor is 1.67 Å thick.", "r²SCAN": 0.856, "PBEsol": 0.85, "LAK": 0.854}, {"member": "three quarters of a further layer, on random sites", "note": "A whole layer of the conductor is 1.67 Å thick.", "r²SCAN": 0.887, "PBEsol": 0.883, "LAK": 0.885}, {"member": "about half of a further layer, on the sites nearest to one point", "note": "It has one in each 114 Å². A whole layer of the conductor is 1.67 Å thick.", "r²SCAN": 0.838, "PBEsol": 0.833, "LAK": 0.836}, {"member": "half of a further layer, as a strip between two straight steps", "note": "A whole layer of the conductor is 1.67 Å thick. Its steps are about 11.1 Å apart. In this cell the flat bare face is reconstructed, with its outermost atoms 0.34 Å rms off the crystal's period. It may differ in another cell or when warm.", "r²SCAN": 0.691, "PBEsol": 0.695, "LAK": 0.696}], "agreement": {"margin": 0.02, "all methods": {"on_each_member's_sign": {"agree": 6, "disagree": 0}, "on_each_pair's_order": {"agree": 13, "disagree": 0, "too_close_to_tell": 2}}, "PBEsol against r²SCAN": {"on_each_member's_sign": {"agree": 6, "disagree": 0}, "on_each_pair's_order": {"agree": 13, "disagree": 0, "too_close_to_tell": 2}, "mean_difference": -0.00167, "mean_absolute_difference_as_percent_of_the_mean_size": 0.4, "mean_absolute_difference_in_changes_between_members_as_percent_of_their_mean_size": 2.3}, "LAK against r²SCAN": {"on_each_member's_sign": {"agree": 6, "disagree": 0}, "on_each_pair's_order": {"agree": 13, "disagree": 0, "too_close_to_tell": 2}, "mean_difference": -0.000167, "mean_absolute_difference_as_percent_of_the_mean_size": 0.5, "mean_absolute_difference_in_changes_between_members_as_percent_of_their_mean_size": 2.9}}}]}